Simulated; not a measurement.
{"formula": "Hf2Co2Pt2ZnAl", "space_group": "P-4m2", "property": "electric field gradients and quadrupole couplings", "method": {"name": "r²SCAN", "program": "dft", "known_error": "These runs use the DFT code's usual PAW data, as the ground state did."}, "notes": ["The gradients are for atoms at rest. Vzz is the tensor's principal value of largest size. A coupling is the size of eQVzz/h, for the isotope's tabulated quadrupole moment Q (Stone, IAEA, INDC(NDS)-0833, 2021). A site's number counts its element's sites in the structure's order.", "Spin–orbit coupling is left out, which can move the gradients at and beside Hf and Pt. In our tests it moved some heavy elements' by next to nothing, and Bi's in Bi₂Se₃ by over half.", "We haven't compared a gradient at Pt with measurement, so the known error doesn't cover it.", "The gradients are those of the magnetic state, whose order, uneven filling of the orbitals or slight distortion can give a site a gradient or an asymmetry that the structure's symmetry forbids. Where it makes a site's atoms differ, the largest is given. An NQR line leaves out the hyperfine field of that order, which would split it.", "The remaining notes are on the crystal's structure and ground state.", "r²SCAN puts the magnetic metals Cr, Fe and Co too low in energy beside many of their compounds, so one that has been made can seem unstable, most of all where that element is among its competing phases.", "r²SCAN can give a metal moments that are too large, or that the real one lacks, and can choose the wrong order."], "caution": "Some of these results are doubtful; see the notes after them.", "structure": {"cell": {"a": 4.418, "c": 6.239}, "sites": [["Hf", "1a", 0, 0, 0], ["Hf", "1c", 0.5, 0.5, 0.5], ["Co", "2g", 0, 0.5, 0.2505], ["Pt", "2g", 0, 0.5, 0.7444], ["Zn", "1b", 0.5, 0.5, 0], ["Al", "1d", 0, 0, 0.5]], "relaxed_in": "r²SCAN", "starting_structure": "a calculated one from the Open Quantum Materials Database"}, "values": {"sites": {"Hf1": {"Vzz_1e21_V_per_m2": -0.95, "asymmetry": 0.1, "isotope": "177Hf", "quadrupole_coupling_size_MHz": 77.6, "highest_NQR_line_MHz": 16.6}, "Hf2": {"Vzz_1e21_V_per_m2": 1.13, "asymmetry": 0.09, "isotope": "177Hf", "quadrupole_coupling_size_MHz": 92.5, "highest_NQR_line_MHz": 19.8}, "Co": {"Vzz_1e21_V_per_m2": -0.25, "asymmetry": 0.71, "isotope": "59Co", "quadrupole_coupling_size_MHz": 2.51, "highest_NQR_line_MHz": 0.509}, "Pt": {"Vzz_1e21_V_per_m2": -1.49, "asymmetry": 0.55, "Vzz_axis": "at right angles to c"}, "Zn": {"Vzz_1e21_V_per_m2": 0.1, "asymmetry": 0.58, "isotope": "67Zn", "quadrupole_coupling_size_MHz": 0.295, "highest_NQR_line_MHz": 0.084}, "Al": {"Vzz_1e21_V_per_m2": -0.02}}}, "ground_state": {"method": "r²SCAN", "program": "dft", "energy_above_hull_meV_per_atom": 19, "magnetic_order": "antiferromagnetic"}, "notes_on_the_results": {"notes": ["At Pt, a coarser mesh of k-points changes the gradient by 11%.", "By Löwdin's projections in the DFT code, Pt's d orbitals hold 8.92 electrons, and dxy + dx²−y² − (dxz + dyz)/2 − dz² is +0.02, with z along the axis of Vzz. These counts move charge from anions to cations, so they compare only between sites with like neighbours, and to about 0.03 electron. A positive imbalance makes Vzz more positive, but uneven p orbitals, which aren't counted, often outweigh it.", "The gradient at Pt is what is left of large parts that cancel.", "At Hf1, Hf2, Co, Zn and Al, a coarser mesh of k-points may change the gradient by up to a quarter, or by 0.04 × 10²¹ V/m² where it is small.", "At Al the asymmetry comes out as 0.56, and 27Al's coupling and highest NQR line as 0.083 and 0.024 MHz. Only Vzz is given as a value, and it shows only that the gradient is near zero, since in a metal so small a one may be mostly the k-mesh's noise."]}, "run_times": {"this_property": ["r²SCAN single point with electric field gradients (16 atoms, 700 k-points, spin-polarised): 2.6 min on 16 vCPUs (Intel Xeon).", "r²SCAN single point with electric field gradients on a coarser k-mesh as a check (16 atoms, 360 k-points, spin-polarised): 86 s on 16 vCPUs (Intel Xeon).", "r²SCAN single point (16 atoms, 360 k-points, spin-polarised): 93 s on 16 vCPUs (AMD EPYC).", "Together these used 90 vCPU-minutes."]}}